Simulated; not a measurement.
{"formula": "Zr3CoGa3", "space_group": "C2/m", "property": "magnetic ground state among collinear orders", "method": {"name": "r²SCAN", "program": "dft", "known_error": "On metals of V to Ni other than oxides and halides in our tests, it told rightly whether a magnet has a net moment or is an antiferromagnet in 82 of 96, made strong magnets' net moments 14% too large on average, and gave moments to 13 of 22 that have no magnetic order. Its competing phases and elements may have used any of our builds. Put on one zero, their energies agreed within 0.13 meV per atom in nine of ten, but about one magnetic run in fifty ended in another state."}, "notes": ["The moments are spins alone, and a site's is that within a sphere whose radius is about 0.4 of its atom's shortest bond.", "r²SCAN puts the magnetic metals Cr, Fe and Co too low in energy beside many of their compounds, so one that has been made can seem unstable, most of all where that element is among its competing phases.", "Plain r²SCAN's moments in the antiferromagnetic metals that we tested were about right where the measured ones are large, but 1 to 2 μB too high where those are about 2 μB or less. Plain r²SCAN also gives moments, small or large, to many metals that have no magnetic order."], "caution": "Some of these results are doubtful; see the notes after them.", "values": {"magnetic_order": "antiferromagnetic", "kind_of_order_is_decided_in_this_method": true, "net_moment_μB_per_formula_unit": 0.0, "site_moments_μB": {"Co": [1.34, -1.34]}, "list_of_orders": [{"order": "the ground state's order (spins opposed in half of the Co–Co pairs at 3.08 Å, none at 5.05 Å, none at 6.07 Å and none at 10.18 Å)", "energy_meV_per_magnetic_atom": -47}, {"order": "spins opposed in half of the Co–Co pairs at 3.08 Å, all at 5.05 Å, none at 6.07 Å and none at 10.18 Å", "energy_meV_per_magnetic_atom": -43}, {"order": "spins opposed in half of the Co–Co pairs at 3.08 Å, none at 5.05 Å, all at 6.07 Å and all at 10.18 Å", "energy_meV_per_magnetic_atom": -41}, {"order": "spins opposed in half of the Co–Co pairs at 3.08 Å, none at 5.05 Å, all at 6.07 Å and none at 10.18 Å", "energy_meV_per_magnetic_atom": -41}, {"order": "parallel spins", "energy_meV_per_magnetic_atom": 0}, {"order": "spins opposed in all of the Co–Co pairs at 3.08 Å, all at 5.05 Å, all at 6.07 Å and all at 10.18 Å", "energy_meV_per_magnetic_atom": 0.1}]}, "structure": {"cell": {"a": 10.158, "b": 3.972, "c": 13.235, "beta": 110.25}, "sites": [["Zr", "4i", 0.0367, 0, 0.382], ["Zr", "4i", 0.1059, 0, 0.9206], ["Zr", "4i", 0.2431, 0, 0.2265], ["Co", "4i", 0.2649, 0, 0.5917], ["Ga", "4i", 0.3671, 0, 0.4493], ["Ga", "4i", 0.3828, 0, 0.9253], ["Ga", "4i", 0.4659, 0, 0.7652]], "relaxed_in": "r²SCAN", "starting_structure": "a calculated one from the Alexandria database"}, "ground_state": {"method": "r²SCAN", "program": "dft", "energy_above_hull_meV_per_atom": 38}, "notes_on_the_results": {"notes": ["By their coarse meshes of k-points, the list's energies can be several meV off.", "Spins are opposed in half of the Co–Co pairs at 3.07 Å and in all at 3.97 Å. The spins form (010) layers 2.0 Å apart, two up and two down.", "This is the lowest state found from 15 collinear starts. The list's distances and energies, per Co, are from rougher runs with fewer k-points, on the structure relaxed from parallel spins. With the two compared states relaxed and with the full k-points, this state lies 50 meV per Co below parallel spins. The list leaves out further states, from −39 up.", "In its magnetic order, a distortion shifts atoms by up to 0.01 Å, which is averaged out in the structure that is given."]}}